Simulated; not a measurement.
{"formula": "MgBeGeO4", "space_group": "I-4", "property": "Bader charges", "method": {"name": "r²SCAN, with Bader's analysis of the density", "program": "our DFT code", "known_error": "In our tests on over 100 crystals, our DFT code's and VASP's mean charges of an element differed by 0.01 e in the median, and by about 0.3 e at most, in perchlorates, where our DFT code's match a calculation with all the electrons."}, "notes": ["A Bader charge is not an oxidation state: in a salt it's usually smaller, and in an alloy it also counts how the atoms share the space.", "Our own script averages the atoms' charges, and gives any maximum of the density on a bond between two like atoms of a non-metal or metalloid to those atoms.", "The remaining notes are on the crystal's structure and ground state.", "The gap in r²SCAN is typically 20 to 30% too narrow, by our tests."], "values": {"mean_charges_e": {"Mg": 1.76, "Be": 1.76, "Ge": 2.47, "O": -1.5}, "mean_basin_volumes_Å3": {"Mg": 5.3, "Be": 1.3, "Ge": 7.7, "O": 15.4}}, "structure": {"cell": {"a": 4.567, "c": 7.291}, "sites": [["Mg", "2a", 0, 0, 0], ["Be", "2c", 0, 0.5, 0.25], ["Ge", "2b", 0, 0, 0.5], ["O", "8g", 0.1854, 0.2708, 0.3738]], "relaxed_in": "r²SCAN", "starting_structure": "a calculated one from the Alexandria database"}, "ground_state": {"method": "r²SCAN", "program": "our DFT code", "energy_above_hull_meV_per_atom": 58, "magnetic_order": "none"}, "run_times": {"this_property": ["Our DFT code, r²SCAN single point with Bader charges (7 atoms, 8×8×8 k-mesh): 22 s on 4 vCPUs (Intel Xeon)."]}}